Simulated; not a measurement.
{"series": "Loss of a proton from Zr(IV) with n × acetate, at a net charge of 0", "what_changes": "the number of ligands, n", "about": "These values are gathered from the members' own records, and the series may have further members that aren't given here. A pair of members is compared in the methods that have both. The methods disagree on it if two put it in opposite orders, each by more than any stated margin, and it's otherwise too close to tell if one is within that margin. Signs are counted likewise. A percentage is null where the mean size is within the margin. Agreement between methods doesn't show that they're right.", "quantities": [{"quantity": "pKa, with 12 outer waters", "methods_and_checks": ["Single points in def2-TZVPD and SMD water, with any CCSD(T) in a local approximation (DLPNO) and near its basis limit, on B3LYP-D4's structures and vibrations of the lowest forms that a learned potential proposed, at 25 °C. Any CCSD(T) has ωB97M-V's outer waters. All methods share their arrangements, which scatter by about 6 kJ/mol a solute, so small differences between members may be chance. Against 183 pKa values of complexes and oxoacids that were measured, or follow from measured constants, ωB97M-V's values with 12 outer waters were 1.6 powers of ten off on average (26% of their mean size), with a mean error of −0.3. The other methods' average misses were: PBE0-D3(BJ) 2.2, r²SCAN-D4 2.6, CCSD(T) 2.1 (on 81). Between like-charged cases that differ only in the ion or the ligand, the 1548 changes were off by 55% of their measured mean size, and 90% of the 1221 of a power of ten or more had the right sign. Within one oxidation state, the 563 changes were off by 80% of their measured mean size, and 85% of the 362 of a power of ten or more had the right sign. The check of ωB97M-V, whose marks were 2 powers of ten, 50% and 85%, was missed. "], "members": [{"member": "n = 1", "note": "[Zr(C₂H₃O₂)(OH)₃(H₂O)₂] ⇌ [Zr(C₂H₃O₂)(OH)₄(H₂O)]⁻ + H⁺.", "ωB97M-V": 7.2, "PBE0-D3(BJ)": 7.0, "r²SCAN-D4": 5.9, "CCSD(T)": 7.6}, {"member": "n = 2", "note": "[Zr(C₂H₃O₂)₂(OH)₂(H₂O)] ⇌ [Zr(C₂H₃O₂)₂(OH)₃]⁻ + H⁺.", "ωB97M-V": 4.7, "PBE0-D3(BJ)": 4.2, "r²SCAN-D4": 3.5, "CCSD(T)": 5.1}], "agreement": {"margin": 0.5, "all methods": {"on_each_member's_sign": {"agree": 2, "disagree": 0}, "on_each_pair's_order": {"agree": 1, "disagree": 0}}, "PBE0-D3(BJ) against ωB97M-V": {"on_each_member's_sign": {"agree": 2, "disagree": 0}, "on_each_pair's_order": {"agree": 1, "disagree": 0}, "mean_difference": -0.35, "mean_absolute_difference_as_percent_of_the_mean_size": 5.9, "mean_absolute_difference_in_changes_between_members_as_percent_of_their_mean_size": 12.0}, "r²SCAN-D4 against ωB97M-V": {"on_each_member's_sign": {"agree": 2, "disagree": 0}, "on_each_pair's_order": {"agree": 1, "disagree": 0}, "mean_difference": -1.25, "mean_absolute_difference_as_percent_of_the_mean_size": 21.0, "mean_absolute_difference_in_changes_between_members_as_percent_of_their_mean_size": 4.0}, "CCSD(T) against ωB97M-V": {"on_each_member's_sign": {"agree": 2, "disagree": 0}, "on_each_pair's_order": {"agree": 1, "disagree": 0}, "mean_difference": 0.4, "mean_absolute_difference_as_percent_of_the_mean_size": 6.7, "mean_absolute_difference_in_changes_between_members_as_percent_of_their_mean_size": 0.0}}}, {"quantity": "pKa, with no outer waters", "methods_and_checks": ["Single points in def2-TZVPD and SMD water, with any CCSD(T) in a local approximation (DLPNO) and near its basis limit, on B3LYP-D4's structures and vibrations of the lowest forms that a learned potential proposed, at 25 °C. Each species' form was chosen by ωB97M-V, allowing for outer waters, and so needn't be its lowest without them, or in another method. Against 184 pKa values of complexes and oxoacids that were measured, or follow from measured constants, ωB97M-V's values with no outer waters were 3.7 powers of ten off on average (61% of their mean size), with a mean error of −1.6. The other methods' average misses were: PBE0-D3(BJ) 3.7, r²SCAN-D4 3.6, LC-ωPBE-D3(BJ) 3.8, CCSD(T) 4.3 (on 98). Between like-charged cases that differ only in the ion or the ligand, the 1583 changes were off by 91% of their measured mean size, and 87% of the 1256 of a power of ten or more had the right sign. Within one oxidation state, the 564 changes were off by 118% of their measured mean size, and 85% of the 363 of a power of ten or more had the right sign. The check of ωB97M-V, whose marks were 2 powers of ten, 50% and 85%, was missed. "], "members": [{"member": "n = 1", "note": "[Zr(C₂H₃O₂)(OH)₃(H₂O)₂] ⇌ [Zr(C₂H₃O₂)(OH)₄(H₂O)]⁻ + H⁺.", "ωB97M-V": 6.3, "PBE0-D3(BJ)": 9.1, "r²SCAN-D4": 7.7, "LC-ωPBE-D3(BJ)": 9.1, "CCSD(T)": 8.4}, {"member": "n = 2", "note": "[Zr(C₂H₃O₂)₂(OH)₂(H₂O)] ⇌ [Zr(C₂H₃O₂)₂(OH)₃]⁻ + H⁺.", "ωB97M-V": 4.6, "PBE0-D3(BJ)": 7.3, "r²SCAN-D4": 5.8, "LC-ωPBE-D3(BJ)": 7.4, "CCSD(T)": 6.7}], "agreement": {"margin": 0.5, "all methods": {"on_each_member's_sign": {"agree": 2, "disagree": 0}, "on_each_pair's_order": {"agree": 1, "disagree": 0}}, "PBE0-D3(BJ) against ωB97M-V": {"on_each_member's_sign": {"agree": 2, "disagree": 0}, "on_each_pair's_order": {"agree": 1, "disagree": 0}, "mean_difference": 2.75, "mean_absolute_difference_as_percent_of_the_mean_size": 50.5, "mean_absolute_difference_in_changes_between_members_as_percent_of_their_mean_size": 5.9}, "r²SCAN-D4 against ωB97M-V": {"on_each_member's_sign": {"agree": 2, "disagree": 0}, "on_each_pair's_order": {"agree": 1, "disagree": 0}, "mean_difference": 1.3, "mean_absolute_difference_as_percent_of_the_mean_size": 23.9, "mean_absolute_difference_in_changes_between_members_as_percent_of_their_mean_size": 11.8}, "LC-ωPBE-D3(BJ) against ωB97M-V": {"on_each_member's_sign": {"agree": 2, "disagree": 0}, "on_each_pair's_order": {"agree": 1, "disagree": 0}, "mean_difference": 2.8, "mean_absolute_difference_as_percent_of_the_mean_size": 51.4, "mean_absolute_difference_in_changes_between_members_as_percent_of_their_mean_size": 0.0}, "CCSD(T) against ωB97M-V": {"on_each_member's_sign": {"agree": 2, "disagree": 0}, "on_each_pair's_order": {"agree": 1, "disagree": 0}, "mean_difference": 2.1, "mean_absolute_difference_as_percent_of_the_mean_size": 38.5, "mean_absolute_difference_in_changes_between_members_as_percent_of_their_mean_size": 0.0}}}]}